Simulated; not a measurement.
{"formula": "Ca5NbN4F2", "space_group": "Amm2", "property": "relaxed structure and formation energy", "method": {"name": "r²SCAN", "program": "dft", "known_error": "On compounds other than oxides and halides in our tests, it missed measured formation enthalpies by 0.06 eV per atom and volumes by 1.6% on average. Its competing phases and elements may have used any of our builds. Put on one zero, their energies agreed within 0.13 meV per atom in nine of ten, but about one magnetic run in fifty ended in another state."}, "notes": ["In our tests the cohesive energies of 22 transition metals missed by 0.4 eV per atom on average, and a compound carries its elements' errors in proportion.", "A label such as Ca1 counts that element's sites, in the structure's order.", "The formation energy is relative to fcc Ca, bcc Nb, N₂ molecules and F₂ molecules.", "Our list of phases has no other structure of this formula, so none was compared.", "Its gap is called direct or indirect in the zone of the magnetic cell, which is twice as large as the crystal's primitive cell and folds its bands.", "r²SCAN can choose the wrong magnetic order, or give one to a crystal that really has none."], "structure": {"cell": {"a": 6.941, "b": 9.635, "c": 5.79}, "sites": [["Ca", "2a", 0, 0, 0], ["Ca", "8f", 0.2705, 0.1763, 0.4987], ["Nb", "2b", 0.5, 0, 0.0091], ["N", "4c", 0.2756, 0, 0.2111], ["N", "4e", 0.5, 0.1673, 0.8123], ["F", "4d", 0, 0.2225, 0.8185]], "relaxed_in": "r²SCAN", "before_relaxation": {"source": "a calculated one from the Alexandria database", "space_group": "Amm2", "cell": {"a": 7.018, "b": 9.736, "c": 5.834}, "sites": [["Ca", "2a", 0, 0, 0], ["Ca", "8f", 0.2727, 0.1759, 0.493], ["Nb", "2b", 0.5, 0, 0.0039], ["N", "4c", 0.2759, 0, 0.2084], ["N", "4e", 0.5, 0.168, 0.8073], ["F", "4d", 0, 0.2211, 0.8192]]}}, "values": {"formation_energy_eV_per_atom": -1.917, "energy_above_hull_meV_per_atom": 83, "cohesive_energy_eV_per_atom": 5.06, "band_gap_eV": 0.63, "gap_is_direct": false, "least_direct_gap_eV": 0.84, "density_g_per_cm3": 3.32, "volume_Å3_per_atom": 16.13, "magnetic_order": "antiferromagnetic", "kind_of_order_is_decided_in_this_method": true, "net_moment_μB_per_formula_unit": 0.0, "dimensions_of_bonding": 3, "is_polar": true, "nearest_neighbours_Å": {"Nb–N": 1.95, "Ca–N": 2.27, "Ca–F": 2.36}, "neighbours": {"Ca1": "2 N at 2.27 Å and 2 F at 2.39 Å [CaN₂F₂, with angles of 104, 115 and 128°]", "Ca2": "2 F at 2.36 and 2.67 Å and 3 N (1 at 2.38, 1 at 2.42 and 1 at 2.44 Å)", "Nb": "4 N (2 at 1.95 and 2 at 1.97 Å) [NbN₄ tetrahedron]", "N1": "1 Nb at 1.95 Å and 3 Ca (1 at 2.27 and 2 at 2.38 Å)", "N2": "1 Nb at 1.97 Å and 4 Ca (2 at 2.42 and 2 at 2.44 Å)", "F": "5 Ca (2 at 2.36, 1 at 2.39 and 2 at 2.67 Å)"}, "shortest_distances_of_other_pairs_Å": {"Ca–Ca": 3.19, "Ca–Nb": 3.47}, "lowest_mixture_of_other_formulas": [{"formula": "Ca4NbN4", "space_group": "P-1", "share_of_atoms": 0.75, "formation_energy_eV_per_atom": -1.251, "structure_is_by_analogy": true}, {"formula": "CaF2", "space_group": "Fm-3m", "share_of_atoms": 0.25, "formation_energy_eV_per_atom": -4.245, "structure_is_from": "the Materials Project"}], "energy_above_that_mixture_meV_per_atom": 83}, "notes_on_the_results": {"notes": ["DFT reaches this structure both by itself and after a learned potential has taken the relaxation's first steps. No distortion of lower symmetry was looked for, except any that an order of spins or orbitals brings, so the crystal may be unstable against one.", "The hull is built from a list of measured and predicted phases of these elements, in the same method. Most of those were relaxed by a learned potential and then loosely by DFT, which in a few left the potential's cell as it was. Unlike the crystal, the competing phases and elements weren't searched for opposed orders of spins that no one atom holds, which could lower some of them.", "Through its 2 N and 2 F, Ca1 shares corners with 12 Ca (Ca–F/N–Ca 99 to 111°) and 2 Nb. Through its 3 N and 2 F, Ca2 shares edges with 4 Ca, and corners with 8 Ca (Ca–N/F–Ca 91 to 159°) and 3 Nb. Through its 4 N, Nb shares corners with 14 Ca.", "Each spin is spread over several atoms or lies between them. The spin density's absolute value adds up to 0.94 μB per formula unit, and the moments within atomic spheres, without their signs, to 0.19. The state that counts as parallel spins has a net moment of 1.00 μB per formula unit."]}, "run_times": {"relaxation_and_ground_state": ["The learned potential PET-MAD, first guess at the structure, which DFT may not use (12 atoms): 19 s on 4 vCPUs (AMD EPYC).", "r²SCAN single point, 39 runs: from 8 s (12 atoms, 32 k-points, spin-polarised, light settings) to 2.5 min (24 atoms, 120 k-points, spin-polarised) on 4 vCPUs, summing to 26 min.", "r²SCAN single point, 4 runs: from 11 s (12 atoms, 256 k-points, spin-polarised) to 17 s (24 atoms, 45 k-points, spin-polarised, light settings) on 16 vCPUs (AMD EPYC), summing to 54 s.", "r²SCAN relaxation, 3 runs (12 atoms): from 10 s (192 k-points, 4 steps) to 28 s (192 k-points, spin-polarised, 7 steps) on 16 vCPUs (AMD EPYC), summing to 50 s.", "r²SCAN relaxation (12 atoms, 96 k-points, 5 steps): 25 s on 4 vCPUs (AMD EPYC).", "r²SCAN single point with band energies, 3 runs (24 atoms, 96 k-points, spin-polarised): from 3.2 min (bands at 8 k-points) to 4.3 min (bands at 90 k-points) on 4 vCPUs (Intel Xeon), summing to 11 min.", "Together these used 2.9 vCPU-hours."]}}